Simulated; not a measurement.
{"formula": "CaY2PtO6", "space_group": "P2_1/c", "property": "dielectric response", "method": {"name": "r²SCAN perturbation theory, at 0 K", "program": "dft", "known_error": "In our tests against measurements, in r²SCAN, electronic permittivities under 5, in transition metals' compounds, were typically 10% off (4 crystals), and static ones under 20 were 4% off (85, mostly measured at room temperature)."}, "notes": ["The indices and the reflectance, at normal incidence, hold well below the gap and above the vibrations, and the polarisability is by Clausius and Mossotti's relation. A single permittivity is a mean over directions, and the single index and the reflectance follow from the mean electronic permittivity. The principal indices are listed lowest first, and the birefringence is their spread.", "Tensors have x along a and y in the plane of a and b, and a Born tensor is that of the atom at its site's listed position, with a row for each direction of the field. An element's sites are numbered in the structure's order.", "The listed frequencies are harmonic, at Γ and transverse, with each degenerate set given once. Stability away from Γ wasn't calculated.", "The values leave out spin–orbit coupling.", "The remaining notes are on the crystal's structure and ground state.", "In our tests on compounds of Rh, Ir, Pd, Pt or Au with oxygen or a halogen, the gap in r²SCAN was typically 30 to 50% narrower than HSE06's, which may itself be too wide."], "values": {"static_permittivity": 19.8, "electronic_permittivity": 4.69, "ionic_permittivity": 15.1, "refractive_index": 2.16, "principal_refractive_indices": [2.129, 2.17, 2.195], "birefringence": 0.066, "reflectance_below_the_gap": 0.135, "electronic_polarisability_Å3_per_formula_unit": 16.7, "static_permittivity_tensor": [[17.8, 0, 4.4], [0, 15.4, 0], [4.4, 0, 26.2]], "electronic_permittivity_tensor": [[4.71, 0, -0.02], [0, 4.82, 0], [-0.02, 0, 4.53]], "born_charges_e": [{"site": "Ca", "mean": 2.71, "tensor": [[2.61, -0.27, 0.36], [0.17, 2.95, 0.1], [-0.26, 0.25, 2.57]]}, {"site": "Y", "mean": 3.9, "tensor": [[4.03, -0.15, -0.31], [-0.33, 4.11, 0.1], [0.07, 0.52, 3.55]]}, {"site": "Pt", "mean": 2.68, "tensor": [[2.82, -0.17, 0.15], [-0.25, 2.58, -0.08], [0.05, 0.13, 2.63]]}, {"site": "O1", "mean": -2.18, "tensor": [[-2.25, -0.39, -0.47], [-0.43, -1.79, 0.4], [-0.46, 0.24, -2.51]]}, {"site": "O2", "mean": -2.19, "tensor": [[-2.57, 0.45, 0.22], [0.39, -2.15, -0.03], [0.28, 0.05, -1.84]]}, {"site": "O3", "mean": -2.21, "tensor": [[-1.92, -0.4, 0.31], [-0.27, -2.93, 0.62], [0.22, 0.65, -1.8]]}], "infrared_active_frequencies_cm-1": [64, 82, 118, 135, 142, 148, 159, 169, 187, 222, 233, 234, 260, 273, 289, 301, 306, 324, 334, 346, 385, 401, 407, 444, 454, 459, 519, 525, 532, 541, 577, 594, 595], "permittivity_that_each_adds": [0.17, 5.2, 0.67, 0.05, 1.95, 0.06, 0.0, 1.75, 0.8, 0.24, 0.24, 0.04, 0.13, 0.02, 0.36, 0.0, 0.24, 0.07, 0.06, 0.23, 0.14, 0.05, 0.4, 0.55, 0.22, 0.09, 0.06, 0.42, 0.25, 0.06, 0.27, 0.28, 0.05], "other_optical_frequencies_cm-1": [71, 71, 128, 142, 151, 206, 225, 249, 258, 295, 299, 305, 378, 417, 418, 437, 437, 503, 591, 610, 622, 626, 661, 666], "highest_polar_longitudinal_frequency_cm-1": 697}, "structure": {"cell": {"a": 5.464, "b": 5.833, "c": 9.645, "beta": 124.56}, "sites": [["Ca", "2a", 0, 0, 0], ["Y", "4e", 0.2663, 0.0662, 0.7436], ["Pt", "2d", 0.5, 0, 0.5], ["O", "4e", 0.1279, 0.0734, 0.2694], ["O", "4e", 0.2555, 0.6775, 0.0589], ["O", "4e", 0.4121, 0.2095, 0.0812]], "relaxed_in": "r²SCAN", "starting_structure": "a guess, made by putting other elements into a known structure and scaling its cell"}, "ground_state": {"method": "r²SCAN", "program": "dft", "energy_above_hull_meV_per_atom": 67, "magnetic_order": "none"}, "notes_on_the_results": {"notes": ["Of the 15.1 that the ions add to the mean permittivity, 5.20 comes from the vibration at 82 cm⁻¹ (kinetic energy 40% Pt, 36% O and 20% Y), 1.95 from that at 142 cm⁻¹ (43% Pt, 35% Y and 14% O) and 1.75 from that at 169 cm⁻¹ (54% Y, 34% Pt and 11% O). The lowest vibration that adds 0.1 or more is at 64 cm⁻¹ (38% Pt, 31% Y and 30% O), and adds 0.17. The polar vibrations' mean frequency, weighted by what each adds and taken over inverse squares, is 118 cm⁻¹.", "The lowest optical vibration's kinetic energy is 38% Pt, 31% Y and 30% O, and the highest one's 100% O.", "The structure's symmetry forbids piezoelectricity."]}, "run_times": {"this_property": ["r²SCAN DFPT Γ-point phonons, permittivity and Born charges with their ground state (20 atoms, 60 k-points, further k-points of its own for the field's response): 94 s on 16 vCPUs (Intel Xeon)."]}}